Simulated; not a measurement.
{"formula": "C24H14O4", "space_group": "P-1", "property": "electric field gradients and quadrupole couplings", "method": {"name": "r²SCAN+rVV10", "program": "dft", "known_error": "In our tests on 74 crystals, 83 quadrupole couplings of various elements lay typically 10% from the measured ones, and within 25% four times in five, though small ones can be far off."}, "notes": ["The gradients are for atoms at rest. Vzz is the tensor's principal value of largest size. A coupling is the size of eQVzz/h, for the isotope's tabulated quadrupole moment Q (Stone, IAEA, INDC(NDS)-0833, 2021). A site's number counts its element's sites in the structure's order.", "Our tests had no ²H. Where water or a CH₃, NH₃ or NH₄ group turns, a measured coupling is an average, and can be far smaller.", "The remaining notes are on the crystal's structure and ground state.", "In a crystal of molecules, the gap in r²SCAN+rVV10 was typically 35 to 45% narrower than by G₀W₀ in our tests."], "values": {"sites": {"C1": {"Vzz_1e21_V_per_m2": 2.85, "asymmetry": 0.11}, "C2": {"Vzz_1e21_V_per_m2": 2.3, "asymmetry": 0.79}, "C3": {"Vzz_1e21_V_per_m2": 2.93, "asymmetry": 0.11}, "C4": {"Vzz_1e21_V_per_m2": 3.44, "asymmetry": 0.08}, "C5": {"Vzz_1e21_V_per_m2": 3.66, "asymmetry": 0.1}, "C6": {"Vzz_1e21_V_per_m2": 4.67, "asymmetry": 0.07}, "C7": {"Vzz_1e21_V_per_m2": 2.9, "asymmetry": 0.33}, "C8": {"Vzz_1e21_V_per_m2": 3.62, "asymmetry": 0.03}, "C9": {"Vzz_1e21_V_per_m2": 2.93, "asymmetry": 0.33}, "C10": {"Vzz_1e21_V_per_m2": -0.45, "asymmetry": 0.52}, "C11": {"Vzz_1e21_V_per_m2": 3.58, "asymmetry": 0.12}, "C12": {"Vzz_1e21_V_per_m2": 4.85, "asymmetry": 0.13}, "H1": {"Vzz_1e21_V_per_m2": 2.87, "asymmetry": 0.07, "isotope": "2H", "quadrupole_coupling_size_MHz": 0.198, "highest_NQR_line_MHz": 0.152}, "H2": {"Vzz_1e21_V_per_m2": 2.84, "asymmetry": 0.04, "isotope": "2H", "quadrupole_coupling_size_MHz": 0.197, "highest_NQR_line_MHz": 0.15}, "H3": {"Vzz_1e21_V_per_m2": 2.73, "asymmetry": 0.05, "isotope": "2H", "quadrupole_coupling_size_MHz": 0.189, "highest_NQR_line_MHz": 0.144}, "H4": {"Vzz_1e21_V_per_m2": 2.84, "asymmetry": 0.04, "isotope": "2H", "quadrupole_coupling_size_MHz": 0.196, "highest_NQR_line_MHz": 0.149}, "H5": {"Vzz_1e21_V_per_m2": 2.86, "asymmetry": 0.07, "isotope": "2H", "quadrupole_coupling_size_MHz": 0.198, "highest_NQR_line_MHz": 0.151}, "H6": {"Vzz_1e21_V_per_m2": 2.86, "asymmetry": 0.03, "isotope": "2H", "quadrupole_coupling_size_MHz": 0.198, "highest_NQR_line_MHz": 0.15}, "H7": {"Vzz_1e21_V_per_m2": 2.51, "asymmetry": 0.02, "isotope": "2H", "quadrupole_coupling_size_MHz": 0.174, "highest_NQR_line_MHz": 0.131}, "O1": {"Vzz_1e21_V_per_m2": -16.8, "asymmetry": 0.31, "Vzz_axis": "at 89° to its shortest bond (to C)", "isotope": "17O", "quadrupole_coupling_size_MHz": 10.4, "highest_NQR_line_MHz": 3.06}, "O2": {"Vzz_1e21_V_per_m2": -17.2, "asymmetry": 0.26, "Vzz_axis": "at 90° to its shortest bond (to C)", "isotope": "17O", "quadrupole_coupling_size_MHz": 10.7, "highest_NQR_line_MHz": 3.16}}}, "structure": {"cell": {"a": 7.331, "b": 7.802, "c": 8.336, "alpha": 82.92, "beta": 76.87, "gamma": 59.92}, "sites": [["C", "2i", 0.0502, 0.3172, 0.446], ["C", "2i", 0.1398, 0.515, 0.5815], ["C", "2i", 0.1881, 0.3322, 0.5264], ["C", "2i", 0.2144, 0.6417, 0.1239], ["C", "2i", 0.224, 0.7971, 0.1798], ["C", "2i", 0.2401, 0.477, 0.8634], ["C", "2i", 0.2399, 0.6267, 0.9551], ["C", "2i", 0.2619, 0.9318, 0.0696], ["C", "2i", 0.2729, 0.7638, 0.8458], ["C", "2i", 0.2842, 0.5248, 0.678], ["C", "2i", 0.2862, 0.9174, 0.9009], ["C", "2i", 0.2839, 0.7208, 0.6762], ["H", "2i", 0.0914, 0.1725, 0.407], ["H", "2i", 0.1861, 0.5366, 0.2086], ["H", "2i", 0.2021, 0.8148, 0.311], ["H", "2i", 0.2702, 0.0512, 0.1158], ["H", "2i", 0.335, 0.2002, 0.5463], ["H", "2i", 0.3096, 0.0249, 0.8167], ["H", "2i", 0.451, 0.4111, 0.6315], ["O", "2i", 0.2171, 0.3371, 0.9199], ["O", "2i", 0.2913, 0.8236, 0.555]], "relaxed_in": "r²SCAN+rVV10", "starting_structure": "a measured one from the Crystallography Open Database"}, "ground_state": {"method": "r²SCAN+rVV10", "program": "dft", "energy_above_hull_meV_per_atom": 229, "magnetic_order": "none"}, "notes_on_the_results": {"notes": ["By Löwdin's projections, O1's p orbital along the axis of Vzz holds 1.83 electrons, and the two across it 1.44 each on average; O2's p orbital along the axis of Vzz holds 1.84 electrons, and the two across it 1.44 each on average. These counts move charge from anions to cations, so they compare only between sites with like neighbours, and to about 0.03 electron. In our tests such counts followed large changes of a gradient, but not always those of about 10%.", "The remaining notes are on the crystal's structure and ground state.", "Its volume ends 7% smaller than in the measured structure from which it began. The calculation leaves out thermal and zero-point expansion."]}, "run_times": {"this_property": ["r²SCAN+rVV10 single point with electric field gradients (42 atoms, 120 k-points): 21 s on 16 vCPUs (Intel Xeon).", "r²SCAN+rVV10 single point (42 atoms, 120 k-points): 53 s on 16 vCPUs (Intel Xeon).", "Together these used 20 vCPU-minutes."]}}